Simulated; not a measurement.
{"formula": "C18H14FNO2", "space_group": "P-1", "property": "band gap", "method": {"name": "HSE06, without phonons or spin–orbit coupling, but for the values that name the coupling", "program": "dft", "known_error": ""}, "notes": ["Coordinates of k are in the reciprocal axes of the conventional cell."], "structure": {"cell": {"a": 8.99, "b": 9.377, "c": 9.63, "alpha": 104.14, "beta": 110.47, "gamma": 106.91}, "sites": [["C", "2i", 0.0257, 0.215, 0.4508], ["C", "2i", 0.0443, 0.2072, 0.1612], ["C", "2i", 0.0716, 0.9246, 0.8346], ["C", "2i", 0.0795, 0.921, 0.6908], ["C", "2i", 0.1383, 0.3488, 0.445], ["C", "2i", 0.1519, 0.346, 0.3021], ["C", "2i", 0.1772, 0.539, 0.7926], ["C", "2i", 0.2237, 0.4747, 0.9249], ["C", "2i", 0.2789, 0.5004, 0.3394], ["C", "2i", 0.2981, 0.0089, 0.3776], ["C", "2i", 0.3126, 0.535, 0.7321], ["C", "2i", 0.3183, 0.376, 0.8822], ["C", "2i", 0.3395, 0.5925, 0.4985], ["C", "2i", 0.3162, 0.913, 0.256], ["C", "2i", 0.4111, 0.171, 0.4557], ["C", "2i", 0.4425, 0.8657, 0.7082], ["C", "2i", 0.4588, 0.7628, 0.5871], ["C", "2i", 0.4449, 0.9715, 0.212], ["H", "2i", 0.018, 0.2154, 0.5606], ["H", "2i", 0.0508, 0.2031, 0.0501], ["H", "2i", 0.0459, 0.4615, 0.6959], ["H", "2i", 0.1135, 0.4031, 0.9377], ["H", "2i", 0.1584, 0.0321, 0.9429], ["H", "2i", 0.1717, 0.0258, 0.6913], ["H", "2i", 0.184, 0.6608, 0.8344], ["H", "2i", 0.1967, 0.9577, 0.4096], ["H", "2i", 0.3168, 0.5721, 0.0417], ["H", "2i", 0.3157, 0.5434, 0.2573], ["H", "2i", 0.3363, 0.8212, 0.7369], ["H", "2i", 0.3976, 0.2477, 0.5505], ["H", "2i", 0.4317, 0.6456, 0.7988], ["H", "2i", 0.4605, 0.8915, 0.121], ["O", "2i", 0.3626, 0.4082, 0.7693], ["O", "2i", 0.3593, 0.2833, 0.9381], ["N", "2i", 0.2547, 0.4998, 0.5645], ["F", "2i", 0.2043, 0.7547, 0.1785]], "relaxed_in": "r²SCAN+rVV10", "starting_structure": "a measured one from the Crystallography Open Database"}, "values": {"band_gap_eV": 3.55, "gap_type": "direct", "valence_top_at": "zone-boundary point k = (−0.5, 0.5, 0.5)", "conduction_bottom_at": "zone-boundary point k = (−0.5, 0.5, 0.5)", "least_direct_gap_eV": 3.55, "band_gap_with_spin_orbit_eV": 3.55}, "ground_state": {"method": "r²SCAN+rVV10", "program": "dft", "energy_above_hull_meV_per_atom": 222, "band_gap_eV": 2.91, "magnetic_order": "none"}, "notes_on_the_results": {"notes": ["The valence bands are as high at the zone-boundary point k = (0.5, −0.5, 0), to within 0.01 eV.", "Spin–orbit coupling doesn't change the gap in r²SCAN on this structure, and so is taken not to change HSE06's.", "The remaining notes are on the crystal's structure and ground state.", "Its volume ends 6% smaller than in the measured structure from which it began. The calculation leaves out thermal and zero-point expansion."]}, "run_times": {"this_property": ["HSE06 single point with band energies (72 atoms, 18 k-points, bands at 8 k-points): 32 s on 32 vCPUs (AMD EPYC).", "r²SCAN single point, 2 runs (72 atoms): 24 s (18 k-points) and 64 s (80 k-points) on 16 vCPUs (Intel Xeon).", "r²SCAN single point with band energies, 2 runs (72 atoms, 18 k-points): 19 s (bands at 40 k-points) and 41 s (bands at 82 k-points) on 16 vCPUs (Intel Xeon).", "r²SCAN+SOC single point with band energies (72 atoms, 18 k-points, with a search for the band edges over many further k-points): 51 s on 16 vCPUs (Intel Xeon).", "Together these used 70 vCPU-minutes.", "Of these, the runs added for a study of the band edges with spin–orbit coupling (methods run: r²SCAN, r²SCAN+SOC) used 53 vCPU-minutes.", "A calculation may also rest on runs that weren't added for it."]}}